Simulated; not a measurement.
{"formula": "SrMg3TiN4", "space_group": "Cm", "property": "elastic stiffness", "method": {"name": "r²SCAN, from the stresses under strains of about 1% with the atoms relaxed, at 0 K", "program": "dft", "known_error": "In our tests of r²SCAN on semiconductors and insulators without moments, the bulk modulus was typically 6% from the measured one (167 crystals), and the shear modulus 4%, mostly too high (57)."}, "notes": ["The constants are the independent ones, in Voigt's notation, with x along a and y in the plane of a and b.", "The first three moduli are a polycrystal's, as Hill's means of Reuss's and Voigt's bounds, and they give the sound speeds and the Debye temperature. The hydrostatic bulk modulus is a single crystal's, in the limit of zero pressure. The minimum conductivity is Cahill's estimate of what vibrations alone would carry in the same solid fully disordered, at high temperature, and isn't the crystal's.", "An elastically stable crystal can still have unstable vibrations.", "The remaining notes are on the crystal's structure and ground state.", "The gap in r²SCAN is typically 20 to 30% too narrow, by our tests."], "values": {"bulk_modulus_GPa": 114, "shear_modulus_GPa": 67.8, "young_modulus_GPa": 170, "poisson_ratio": 0.25, "elastically_stable": true, "elastic_constants_GPa": {"C11": 193, "C12": 79.4, "C13": 78.6, "C22": 221, "C23": 61.2, "C33": 179, "C44": 60.2, "C55": 84.0, "C66": 75.6, "C15": 3.4, "C25": -0.6, "C35": 5.0, "C46": 4.1}, "density_g_per_cm3": 3.64, "hydrostatic_bulk_modulus_GPa": 114, "bulk_modulus_bounds_GPa": [114, 115], "shear_modulus_bounds_GPa": [66.8, 68.8], "universal_anisotropy_index": 0.16, "bulk_over_shear_modulus": 1.68, "young_moduli_along_x_y_z_GPa": [144, 183, 142], "linear_compressibilities_along_x_y_z_per_TPa": [2.69, 2.58, 3.54], "longitudinal_sound_speed_km_per_s": 7.49, "transverse_sound_speed_km_per_s": 4.32, "mean_sound_speed_km_per_s": 4.79, "debye_temperature_K": 601, "minimum_lattice_thermal_conductivity_W_per_m_K": 1.6}, "structure": {"cell": {"a": 11.71, "b": 3.438, "c": 8.337, "beta": 134.07}, "sites": [["Sr", "2a", 0, 0, 0], ["Mg", "2a", 0.1741, 0, 0.8271], ["Mg", "2a", 0.366, 0, 0.5538], ["Mg", "2a", 0.8147, 0, 0.1869], ["Ti", "2a", 0.6309, 0, 0.4469], ["N", "2a", 0.2095, 0, 0.6151], ["N", "2a", 0.4136, 0, 0.1782], ["N", "2a", 0.5907, 0, 0.8559], ["N", "2a", 0.7439, 0, 0.3594]], "relaxed_in": "r²SCAN", "starting_structure": "a calculated one, made by putting other elements into a structure from the Materials Project or the Crystallography Open Database and relaxing it with the learned potential PET-OMat"}, "ground_state": {"method": "r²SCAN", "program": "dft", "energy_above_hull_meV_per_atom": 35, "magnetic_order": "none"}, "notes_on_the_results": {"notes": ["The remaining notes are on the crystal's structure and ground state.", "The crystal lies 35 meV per atom above another structure of this formula, one built by analogy with a form of SrMg₃SiN₄, in space group I4_1/a."]}, "run_times": {"this_property": ["r²SCAN relaxation in a fixed cell for the elastic constants, 9 runs (9 atoms, 160 k-points): from 9 s to 21 s (both of those: 5 steps) on 16 vCPUs (AMD EPYC), summing to 2.1 min."]}}